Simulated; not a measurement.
{"formula": "RbIn3Cr2O8(OH)6", "space_group": "R-3m", "property": "electric field gradients and quadrupole couplings", "method": {"name": "r²SCAN", "program": "dft", "known_error": "In our tests on 74 crystals, 83 quadrupole couplings of various elements lay typically 10% from the measured ones, and within 25% four times in five, though small ones can be far off."}, "notes": ["The gradients are for atoms at rest. Vzz is the tensor's principal value of largest size. A coupling is the size of eQVzz/h, for the isotope's tabulated quadrupole moment Q (Stone, IAEA, INDC(NDS)-0833, 2021). A site's number counts its element's sites in the structure's order.", "Spin–orbit coupling is left out, which can move the gradients at and beside In. In our tests it moved some heavy elements' by next to nothing, and Bi's in Bi₂Se₃ by over half.", "Our tests had no ²H. Where water or a CH₃, NH₃ or NH₄ group turns, a measured coupling is an average, and can be far smaller.", "The remaining notes are on the crystal's structure and ground state.", "In a chromate or an alkali metal's vanadate, the gap in r²SCAN can be too wide, as four were by 15 to 23% in our tests."], "caution": "Some of these results are doubtful; see the notes after them.", "values": {"sites": {"Rb": {"Vzz_1e21_V_per_m2": -2.6, "asymmetry": 0.0, "isotope": "87Rb", "quadrupole_coupling_size_MHz": 8.41, "highest_NQR_line_MHz": 4.2}, "In": {"Vzz_1e21_V_per_m2": 9.17, "asymmetry": 0.32, "Vzz_axis": "at 82° to its shortest bond (to O)", "isotope": "115In", "quadrupole_coupling_size_MHz": 171, "highest_NQR_line_MHz": 28.3}, "Cr": {"Vzz_1e21_V_per_m2": -1.21, "asymmetry": 0.0, "isotope": "53Cr", "quadrupole_coupling_size_MHz": 4.37, "highest_NQR_line_MHz": 2.19}, "O1": {"Vzz_1e21_V_per_m2": 3.11, "asymmetry": 0.0, "isotope": "17O", "quadrupole_coupling_size_MHz": 1.93, "highest_NQR_line_MHz": 0.578}, "O2": {"Vzz_1e21_V_per_m2": 4.39, "asymmetry": 0.13, "isotope": "17O", "quadrupole_coupling_size_MHz": 2.72, "highest_NQR_line_MHz": 0.813}, "O3": {"Vzz_1e21_V_per_m2": -11.7, "asymmetry": 0.88, "isotope": "17O", "quadrupole_coupling_size_MHz": 7.24, "highest_NQR_line_MHz": 1.95}, "H": {"Vzz_1e21_V_per_m2": 3.93, "asymmetry": 0.08, "isotope": "2H", "quadrupole_coupling_size_MHz": 0.271, "highest_NQR_line_MHz": 0.209}}}, "structure": {"cell": {"a": 7.836, "c": 18.055}, "sites": [["Rb", "3a", 0, 0, 0], ["In", "9d", 0.5, 0, 0.5], ["Cr", "6c", 0, 0, 0.3142], ["O", "6c", 0, 0, 0.4041], ["O", "18h", 0.1137, 0.8863, 0.7181], ["O", "18h", 0.128, 0.872, 0.1349], ["H", "18h", 0.1385, 0.8615, 0.5512]], "relaxed_in": "r²SCAN", "starting_structure": "a calculated one from the Materials Cloud three-dimensional crystals database, as copied in the data set Massive Atomic Diversity"}, "ground_state": {"method": "r²SCAN", "program": "dft", "energy_above_hull_meV_per_atom": 1, "magnetic_order": "none"}, "notes_on_the_results": {"notes": ["By Löwdin's projections, In's p orbital along the axis of Vzz holds 0.37 electrons, and the two across it 0.38 each on average. These counts move charge from anions to cations, so they compare only between sites with like neighbours, and to about 0.03 electron. In our tests an imbalance of under 0.2 electron followed the gradient poorly.", "Where the asymmetry is near 1, Vzz's sign and axis say little."]}, "run_times": {"this_property": ["r²SCAN single point with electric field gradients (26 atoms, 5×5×5 k-mesh): 18 s on 4 vCPUs (AMD EPYC).", "r²SCAN single point (26 atoms, 5×5×5 k-mesh): 23 s on 4 vCPUs (AMD EPYC).", "Together these used 2.7 vCPU-minutes."]}}